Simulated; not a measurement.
{"formula": "LaNiAg2", "space_group": "Cmcm", "property": "optical response and colour of a metal", "method": {"name": "r²SCAN", "program": "dft", "known_error": "In our tests on 21 metals, its reflectance near 633 nm missed the measured one by 4 percentage points in the median, but by 19 to 28 in copper, TiN and AuAl₂, and in an earlier test by 38 in VN."}, "notes": ["The spectrum is that of independent particles, without local fields or spin–orbit coupling. The free electrons' damping isn't calculated, but taken as 0.1 eV. The transitions between bands are smeared by 0.1 eV, and their lifetimes, which would smooth peaks and dips, are left out.", "A reflectance is a flat surface's at normal incidence, and the colour is that of its mirror reflection in daylight. They and ε are means over polarisations. The film is free-standing and has that mean ε, and the sunlight is AM1.5G. The sphere is far smaller than the wavelength, and a value for a range is a mean over photon energy.", "r²SCAN puts the filled d bands of Ag too high, so any transitions from them begin too low, in a true metal by some tenths of an eV. r²SCAN misplaces the f levels of La, so the transitions from or to them are unreliable.", "The lowest plasmon is taken as the first energy at which ε₁ rises through zero with an ε₂ under 2, or under 5 if that zero is sharp. The strongest peak of energy loss can lie far higher. Over 8 eV ε₁ often grazes zero, so the plasmon can be many eV wide, and another zero could have counted. Its energy hasn't been tested against measurement."], "structure": {"cell": {"a": 4.286, "b": 9.708, "c": 7.695}, "sites": [["La", "4c", 0, 0.062, 0.25], ["Ni", "4c", 0, 0.7841, 0.25], ["Ag", "8f", 0, 0.3502, 0.0552]], "relaxed_in": "r²SCAN", "starting_structure": "a calculated one from the Alexandria database"}, "values": {"unscreened_plasma_energy_of_free_electrons_eV": 3.6, "least_unscreened_plasma_energy_over_polarisations_eV": 2.44, "polarisation_of_plasmon_and_onset": "along c", "lowest_plasmon_eV": 10.24, "interband_onset_eV": null, "reflectance_percent": {"450 nm": 48, "550 nm": 53, "633 nm": 55, "650 nm": 55}, "permittivity_at_633_nm": {"ε1": -0.28, "ε2": 18}, "interband_ε2": {"0.5 eV": 64, "0.75 eV": 42, "1 eV": 34, "1.25 eV": 25, "1.5 eV": 18, "2 eV": 18, "3 eV": 11, "5 eV": 5.9}, "plasmonic_quality_−ε1/ε2_at_633_nm": 0.02, "colour_CIELAB": {"L*": 78, "a*": 0, "b*": 5, "C*": 5}, "sunlight_absorbed_by_an_opaque_piece_percent": 42, "daylight_through_a_10_nm_film_percent": 28, "width_of_hyperbolic_range_eV": 0.0, "absorption_of_a_small_sphere_in_water_um2_per_um3": {"400 to 700 nm": 20, "700 to 1350 nm": 6.1}, "mean_interband_ε2_from_800_to_2500_nm": 34}, "ground_state": {"method": "r²SCAN", "program": "dft", "energy_above_hull_meV_per_atom": 55, "magnetic_order": "none"}, "notes_on_the_results": {"notes": ["The free electrons' plasma energy is 3.60 eV (4.0 along a, 2.4 along b and 4.1 along c). The plasmon is given for light polarised along c, where the crystal conducts best. That polarisation's ε₁ first rises through zero at 4.75 eV, but with an ε₂ of 5.0 that is too damped to count as a plasmon. With such a loss a zero counts only if its width is under a fifth of its energy, and this one's width is 3.91 eV. The lowest zero that is sharp, or has little loss, is the plasmon at 10.24 eV.", "For light polarised along c, the ε₂ of the transitions between bands is already over 1 at 0.3 eV, the lowest energy that is looked at, so no onset is given. A clear window, in which it stays under 1 just above the plasmon, is looked for only where the plasmon lies under 5 eV.", "At 633 nm, by axis, ε is −6.6 + 15i along a, 8.3 + 27i along b and −2.6 + 12i along c. Depending on the polarisation, it reflects 59% along a, 55% along b and 51% along c, a contrast of 9 points by the unrounded values.", "The absorption of a small sphere of it in water has no strong, clear peak between 0.5 and 5 eV, but rises to 71 μm² per μm³ by 5 eV. The sphere's plasmon needs ε₁ near −3.5 and a small ε₂.", "From 1.07 eV to 2.12 eV, ε₁ is negative for one polarisation and positive for another, and that is the widest of several such stretches. But to count as hyperbolic it has to be larger in size than ε₂ in both, and no such range is 0.05 eV wide. Within that stretch it comes nearest at 1.67 eV, where ε is −9.1 + 17i along a, 9.9 + 18i along b and −4.9 + 14i along c."]}, "run_times": {"this_property": ["r²SCAN single point with independent-particle optics (8 atoms, 400 k-points, 200-point k-mesh for the optics, 149 bands, k·p interpolation between the k-points): 77 s on 4 vCPUs (AMD EPYC)."]}}